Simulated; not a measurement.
{"formula": "BaTlBi", "space_group": "P3m1", "property": "band gap", "method": {"name": "HSE06, without phonons or spin–orbit coupling, but for the values that name the coupling", "program": "dft", "known_error": "In our tests on 56 compounds of Tl, Pb or Bi, HSE06 without spin–orbit coupling missed the measured gap by 0.5 eV on average, and was usually too wide."}, "notes": ["HSE06's band edges were sought on its k-mesh, at points where the ground state's bands lie at or near their edges, and where its own levels pointed to a narrower gap. So a place that symmetry doesn't fix is usually taken from those bands, and is only rough.", "The change that spin–orbit coupling makes to the gap is from HSE06 made self-consistent with it.", "The gap with the coupling is the one to compare with measurement.", "In our tests on 16 gaps under 4 eV, HSE06 with the coupling was 0.2 eV narrower than measured on average, and it can be 1 eV narrower in an ionic crystal.", "Coordinates of k are in the reciprocal axes of the conventional cell.", "The remaining notes are on the crystal's structure and ground state.", "The ground state's two gaps alone don't show whether spin–orbit coupling has inverted the bands."], "caution": "Some of these results are doubtful; see the notes after them.", "structure": {"cell": {"a": 5.002, "c": 5.181}, "sites": [["Ba", "1a", 0, 0, 0], ["Tl", "1b", "1/3", "2/3", 0.3619], ["Bi", "1c", "2/3", "1/3", 0.6076]], "relaxed_in": "r²SCAN+rVV10", "starting_structure": "a calculated one from the Open Quantum Materials Database"}, "values": {"band_gap_eV": 0.8, "gap_type": "indirect", "valence_top_at": "near k = (0.23, 0, 0.18)", "conduction_bottom_at": "near k = (0.09, 0.09, 0.5)", "least_direct_gap_eV": 1.04, "least_direct_gap_at": "near k = (0.17, 0.02, 0.26)", "band_gap_with_spin_orbit_eV": 0.19, "least_direct_gap_with_spin_orbit_eV": 0.28}, "ground_state": {"method": "r²SCAN+rVV10", "program": "dft", "energy_above_hull_meV_per_atom": 0, "band_gap_eV": 0.7, "band_gap_with_spin_orbit_eV": 0.18, "magnetic_order": "none"}, "notes_on_the_results": {"notes": ["In so narrow a gap the coupling may have inverted the bands, which this calculation doesn't check."]}, "run_times": {"this_property": ["HSE06 single point with band energies (3 atoms, 144 k-points, bands at 5 k-points): 16 s on 16 vCPUs (AMD EPYC).", "HSE06+SOC single point with band energies, 10 runs (3 atoms, 144 k-points): from 1.9 min to 3.7 min (both of those: bands at 15 k-points) on 16 vCPUs, summing to 27 min.", "Together these used 7.2 vCPU-hours."]}}